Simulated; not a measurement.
{"formula": "C11H16N2O4S", "space_group": "P2_1", "property": "Bader charges", "method": {"name": "r²SCAN+rVV10, with Bader's analysis of the density", "program": "our DFT code", "known_error": "In our tests on over 100 crystals, our DFT code's and VASP's mean charges of an element differed by 0.01 e in the median, and by about 0.3 e at most, in perchlorates, where our DFT code's match a calculation with all the electrons."}, "notes": ["Sites are numbered by element in the order of the structure's list, and are given only where an element's atoms differ by 0.05 e or more.", "A Bader charge is not an oxidation state: in a salt it's usually smaller, and in an alloy it also counts how the atoms share the space.", "Our own script averages the atoms' charges, and gives any maximum of the density on a bond between two like atoms of a non-metal or metalloid to those atoms.", "The remaining notes are on the crystal's structure and ground state.", "In a crystal of molecules, the gap in r²SCAN+rVV10 was typically 35 to 45% narrower than by G₀W₀ in our tests."], "caution": "The crystal's structure or ground state is in some doubt; see the notes after the results.", "structure": {"cell": {"a": 9.273, "b": 7.127, "c": 9.828, "beta": 103.47}, "sites": [["C", "2a", 0.0456, -0.0191, 0.3738], ["C", "2a", 0.0893, 0.1422, 0.29], ["C", "2a", 0.1042, 0.859, 0.8278], ["C", "2a", 0.1326, 0.8151, 0.9784], ["C", "2a", 0.2139, 1, 0.8545], ["C", "2a", 0.2551, 0.9604, 0.0051], ["C", "2a", 0.2468, 0.2016, 0.3653], ["C", "2a", 0.288, 0.4193, 0.8842], ["C", "2a", 0.3017, 0.3682, 0.2952], ["C", "2a", 0.3646, 0.2571, 0.8324], ["C", "2a", 0.4044, 0.7542, 0.6606], ["H", "2a", 0.0122, 0.862, 0.6191], ["H", "2a", 0.0447, 0.7011, 0.3946], ["H", "2a", 0.086, 0.0994, 0.1826], ["H", "2a", 0.094, 0.78, 0.2412], ["H", "2a", 0.2176, 0.3719, 0.9523], ["H", "2a", 0.2317, 0.4912, 0.2959], ["H", "2a", 0.2473, 0.236, 0.474], ["H", "2a", 0.2203, 0.497, 0.7966], ["H", "2a", 0.3009, 0.336, 0.1864], ["H", "2a", 0.32, 0.0815, 0.3663], ["H", "2a", 0.2892, 0.7868, 0.6113], ["H", "2a", 0.3717, 0.5146, 0.9434], ["H", "2a", 0.4449, 0.189, 0.9166], ["H", "2a", 0.4193, 0.296, 0.7499], ["H", "2a", 0.4333, 0.6202, 0.6203], ["H", "2a", 0.4185, 0.7452, 0.7736], ["O", "2a", 0.0034, 0.5162, 0.5214], ["O", "2a", 0.0769, 0.7101, 0.0506], ["O", "2a", 0.2545, 0.1158, 0.7677], ["O", "2a", 0.3461, 1.0171, 0.1074], ["N", "2a", 0.0135, 0.7971, 0.7132], ["N", "2a", 0.071, 0.8078, 0.3358], ["S", "2a", 0.4856, 0.4434, 0.3834]], "relaxed_in": "r²SCAN+rVV10", "starting_structure": "a measured one from the Crystallography Open Database"}, "values": {"mean_charges_e": {"C": 0.49, "H": 0.13, "O": -1.22, "N": -1.35, "S": 0.0}, "charges_of_unlike_sites_e": {"C1": 1.55, "C2": 0.38, "C3": 0.6, "C4": 1.02, "C5": 0.66, "C6": 1.03, "C7": 0.02, "C8": -0.01, "C9": -0.08, "C10": 0.41, "C11": -0.13, "H1": 0.52, "H2": 0.5, "H3": 0.08, "H4": 0.5, "H5": 0.03, "H6": 0.04, "H7": 0.03, "H8": 0.02, "H9": 0.06, "H10": 0.06, "H11": 0.04, "H12": 0.03, "H13": 0.05, "H14": 0.09, "H15": 0.06, "H16": 0.04, "O1": -1.27, "O2": -1.24, "O3": -1.15, "O4": -1.23}, "mean_basin_volumes_Å3": {"C": 8.0, "H": 5.8, "O": 17.4, "N": 14.9, "S": 27.4}}, "ground_state": {"method": "r²SCAN+rVV10", "program": "our DFT code", "energy_above_hull_meV_per_atom": 215, "magnetic_order": "none"}, "notes_on_the_results": {"notes": ["The basins leave out 3% of the cell, where the density is under 0.001 electrons per bohr³.", "The remaining notes are on the crystal's structure and ground state.", "The crystal's relaxation moved far from the starting structure.", "Its volume ends 8% smaller than in the measured structure from which it began. The calculation leaves out thermal and zero-point expansion."]}, "run_times": {"this_property": ["Our DFT code, r²SCAN+rVV10 single point with Bader charges (68 atoms, 60 k-points): 43 s on 16 vCPUs (AMD EPYC)."]}}